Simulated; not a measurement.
{"material": "amorphous Ga₂Ti₂O₇ on monolayer WS₂", "family": "amorphous insulators on monolayer channels", "design": {"channel": "WS2", "host": "Ga", "guest": "Ti", "share": 0.5, "nitrogen": 0}, "what": "one periodic stack of amorphous Ga₂Ti₂O₇ and monolayer WS₂, with two interfaces", "formula": "Ga22Ti22W12H8O81S24", "method": "A stack is periodic, with one perfect trigonal prismatic sheet of 12 formula units between the two faces of a film of the insulator. The film was melted and quenched alone by the learned potential PET-MAD, with every mass set to 25 u, and four hydrogens on each face, which extra anions balance (two H₂O in an oxide). Restraints kept it within 21 Å, the anions apart, and each hydrogen on an anion near its face. That potential, with D3's dispersion, laid the sheet on the film and set the stack's height. Then r²SCAN+rVV10 relaxed its atoms for up to about eight steps at Γ, and r²SCAN at one other k-point lined up the sheet and the film's middle by the potentials at their atoms. The insulator's edges are medians over 6 cells of the glass alone, which PET-MAD quenched and r²SCAN relaxed. They are from PBE0 with 1/ε∞ of exact exchange, in one snapshot of PET-MAD's zero-point and 300 K vibrations. The sheet is cut from the 2H crystal, as r²SCAN+rVV10 relaxes that. Its edges are the free sheet's in HSE06, each moved as spin–orbit coupling moves r²SCAN's. The code is our DFT code, but for the crystal, the spin–orbit shifts and the glass's ε∞, which are VASP's.", "check_against_measurements": {"summary": "This method failed its check, against 20 barriers for holes by photoemission on MoS₂ and WS₂ of one or more layers. A change of insulator was 1.31 eV off (root mean square), where 0.5 was allowed and predicting no change gives 1.28. The values were 1.0 eV off, and the worst, one each of TiO₂ and ZnO, 2.5 eV. Three changes of channel on silica were 0.95 eV off, against 0.57. Six conduction edges by internal photoemission were from 0.4 eV too low to 1.4 eV too high. These figures are from before hydrogen was tethered to the anions in the melt. The channel's gap, which the barrier for electrons subtracts, is unchecked, as are the density, the permittivity and the bonds.", "properties": {}}, "caveats": ["The barriers rest on the dipoles of the film's faces, which the potential and the assumed amount of hydrogen set, and the standard errors leave that out. The potential feels no long-range field, and nothing keeps a film unpolarised. So a stack's barriers are for the film's middle, between faces whose own can differ by 2 eV. An insulator that is grown on a sheet may meet it quite differently, and its screening of the sheet's gap isn't included.", "A stack has a gap if r²SCAN gives it over 0.3 eV at its one k-point. The others are averaged in, and the mean is unsound if they are the majority.", "By our own rule, a cell is partly crystallised if its cations' strongest Bragg peak is over half a perfect crystal's. Glassy ones have 0.15 to 0.4 of it, and some lie between.", "The hybrid's gaps of these glasses can miss those of real films by about 2 eV either way. Silica's is 9.9 eV against a measured 8.9 (Afanas'ev and Stesmans, 2000).", "The quick quench leaves defects in some films, such as molecules of water, or silicon with under four anions."], "this_stack": {"electron_barrier_ev": 0.702, "hole_barrier_ev": 2.571, "r2scan_gap_at_one_k_point_ev": 1.814}, "mean_of_all_stacks": {"electron_barrier_ev": 0.601, "hole_barrier_ev": 2.67, "percent_with_a_gap": 100.0}, "partly_crystallised": false, "strongest_bragg_peak_of_the_cations": 0.253, "closest_pair_across_without_hydrogen": {"atoms": "S–O", "angstrom": 2.87}, "hydrogens_on_no_anion": 0, "oxygens_with_two_or_more_hydrogens": 1, "quench_ps": 14.4, "structure_from_learned_potential": {"lattice_angstrom": [[10.97, 0.0, 0.0], [-5.485, 9.5, 0.0], [0.0, 0.0, 24.503]], "sites_fractional": [["W", 0.1551, 0.663, 0.0728], ["S", 0.8213, 0.3281, 0.0095], ["S", 0.8231, 0.3292, 0.1372], ["W", 0.3215, 0.995, 0.0737], ["S", 0.9875, 0.6619, 0.0092], ["S", 0.9886, 0.6629, 0.1368], ["W", 0.1552, 0.1626, 0.0733], ["S", 0.8211, 0.8286, 0.0093], ["S", 0.8219, 0.8287, 0.1364], ["W", 0.3222, 0.496, 0.0735], ["S", 0.9887, 0.1625, 0.0092], ["S", 0.989, 0.1638, 0.1363], ["W", 0.4886, 0.8281, 0.0736], ["S", 0.156, 0.4959, 0.0092], ["S", 0.1555, 0.4982, 0.1361], ["W", 0.4883, 0.3292, 0.0738], ["S", 0.1556, 0.9959, 0.0097], ["S", 0.1542, 0.9957, 0.1369], ["W", 0.6547, 0.6618, 0.0732], ["S", 0.3221, 0.3294, 0.0098], ["S", 0.3208, 0.3291, 0.1372], ["W", 0.8227, 0.9957, 0.0732], ["S", 0.488, 0.6614, 0.01], ["S", 0.4888, 0.6622, 0.1374], ["W", 0.6561, 0.1626, 0.0738], ["S", 0.3227, 0.829, 0.0099], ["S", 0.3219, 0.8288, 0.1372], ["W", 0.8217, 0.495, 0.0733], ["S", 0.4888, 0.1624, 0.0107], ["S", 0.4883, 0.1618, 0.1373], ["W", 0.9882, 0.8287, 0.0729], ["S", 0.6547, 0.4952, 0.0098], ["S", 0.6554, 0.4962, 0.1373], ["W", 0.9887, 0.3297, 0.073], ["S", 0.6559, 0.9954, 0.0102], ["S", 0.6562, 0.9954, 0.1372], ["Ga", 0.6099, 0.5614, 0.6297], ["Ti", 0.864, 0.2289, 0.4146], ["O", 0.7926, 0.8955, 0.8317], ["Ti", 0.521, 0.7858, 0.6352], ["O", 0.4871, 0.9987, 0.9034], ["O", 0.4892, 0.2437, 0.3238], ["Ga", 0.5154, 0.4466, 0.7664], ["Ga", 0.9394, 0.6855, 0.5989], ["O", 0.6832, 0.0879, 0.3723], ["O", 0.3958, 0.4543, 0.2801], ["Ti", 0.0294, 0.9136, 0.7144], ["O", 0.9629, 0.0463, 0.7235], ["Ga", 0.1397, 0.2264, 0.7472], ["O", 0.9365, 0.5367, 0.5539], ["O", 0.9553, 0.1319, 0.4192], ["O", 0.3598, 0.1225, 0.6088], ["Ti", 0.7266, 0.0681, 0.553], ["O", 0.4063, 0.5385, 0.3753], ["O", 0.491, 0.7689, 0.5578], ["O", 0.9354, 0.3379, 0.3562], ["O", 0.422, 0.9687, 0.3086], ["O", 0.4036, 0.6899, 0.2711], ["Ti", 0.3635, 0.8233, 0.5393], ["O", 0.758, 0.1629, 0.7351], ["O", 0.184, 0.8066, 0.3698], ["O", 0.9167, 0.4328, 0.8117], ["O", 0.6781, 0.8814, 0.7196], ["O", 0.5154, 0.5068, 0.6941], ["Ti", 0.7592, 0.765, 0.481], ["O", 0.643, 0.336, 0.5268], ["O", 0.7959, 0.9508, 0.5298], ["O", 0.3698, 0.8127, 0.4643], ["O", 0.8018, 0.4373, 0.7149], ["O", 0.0788, 0.7145, 0.4663], ["O", 0.3544, 0.0077, 0.817], ["O", 0.4798, 0.4743, 0.5743], ["Ga", 0.3197, 0.7789, 0.3212], ["O", 0.9761, 0.8644, 0.643], ["O", 0.3549, 0.8638, 0.6172], ["O", 0.4034, 0.7724, 0.7012], ["Ti", 0.3749, 0.6332, 0.4303], ["O", 0.0451, 0.3, 0.786], ["O", 0.9103, 0.5868, 0.3812], ["O", 0.3931, 0.2344, 0.4958], ["O", 0.6368, 0.2508, 0.6361], ["Ti", 0.3432, 0.0705, 0.7536], ["O", 0.1111, 0.356, 0.2364], ["O", 0.8672, 0.7913, 0.4252], ["Ti", 0.0053, 0.8009, 0.3754], ["Ga", 0.0929, 0.101, 0.3918], ["O", 0.5474, 0.788, 0.9004], ["Ti", 0.0548, 0.5536, 0.4956], ["Ti", 0.7625, 0.3764, 0.5816], ["O", 0.3668, 0.5881, 0.6323], ["O", 0.4539, 0.7769, 0.3696], ["O", 0.9058, 0.0059, 0.2424], ["O", 0.6573, 0.3076, 0.418], ["O", 0.0089, 0.957, 0.3402], ["Ga", 0.0938, 0.225, 0.6093], ["Ga", 0.6407, 0.9093, 0.3914], ["O", 0.7832, 0.139, 0.8625], ["Ga", 0.9132, 0.9343, 0.5829], ["O", 0.8293, 0.2506, 0.5702], ["Ti", 0.2729, 0.0988, 0.5446], ["Ga", 0.8577, 0.2403, 0.8025], ["Ga", 0.4497, 0.6974, 0.8382], ["O", 0.2598, 0.9351, 0.522], ["O", 0.6639, 0.7504, 0.6277], ["Ti", 0.5779, 0.1849, 0.4742], ["Ti", 0.2401, 0.885, 0.4428], ["O", 0.1648, 0.5955, 0.3108], ["O", 0.5203, 0.8865, 0.8106], ["Ti", 0.4797, 0.0535, 0.6227], ["O", 0.1379, 0.9746, 0.429], ["O", 0.4885, 0.0508, 0.7072], ["O", 0.6973, 0.832, 0.3368], ["O", 0.6203, 0.7931, 0.4493], ["Ga", 0.6495, 0.2562, 0.7117], ["O", 0.6663, 0.6977, 0.2577], ["Ti", 0.1955, 0.7192, 0.6955], ["Ga", 0.2481, 0.5022, 0.2723], ["O", 0.882, 0.7605, 0.7505], ["Ga", 0.8462, 0.8628, 0.2903], ["Ga", 0.6631, 0.9546, 0.8655], ["O", 0.1721, 0.3702, 0.5627], ["O", 0.1924, 0.5343, 0.7172], ["O", 0.3948, 0.5242, 0.4857], ["O", 0.32, 0.3872, 0.7656], ["O", 0.1831, 0.0849, 0.759], ["O", 0.0738, 0.6746, 0.6434], ["O", 0.4985, 0.2621, 0.7492], ["O", 0.2027, 0.8994, 0.7125], ["Ga", 0.3251, 0.4768, 0.6961], ["Ga", 0.5053, 0.4289, 0.5052], ["O", 0.6937, 0.511, 0.798], ["Ti", 0.1184, 0.5096, 0.7865], ["O", 0.9157, 0.7355, 0.3006], ["O", 0.7602, 0.5369, 0.6187], ["O", 0.8821, 0.7728, 0.5449], ["Ga", 0.0433, 0.5246, 0.3708], ["Ga", 0.5354, 0.9239, 0.7396], ["O", 0.1049, 0.0871, 0.5652], ["O", 0.6402, 0.9952, 0.6296], ["O", 0.669, 0.5604, 0.4695], ["Ga", 0.7228, 0.4996, 0.404], ["O", 0.7087, 0.1256, 0.4771], ["O", 0.2594, 0.5946, 0.8333], ["Ti", 0.3302, 0.532, 0.5592], ["O", 0.9055, 0.0899, 0.621], ["O", 0.9401, 0.3883, 0.4624], ["O", 0.5301, 0.0445, 0.5472], ["O", 0.4314, 0.0565, 0.423], ["O", 0.1857, 0.2902, 0.6736], ["Ga", 0.7227, 0.7763, 0.7708], ["Ti", 0.5268, 0.6613, 0.3167], ["O", 0.2567, 0.2507, 0.3712], ["O", 0.6122, 0.5163, 0.3524], ["O", 0.0776, 0.6535, 0.7599], ["Ti", 0.8599, 0.5484, 0.7707], ["Ti", 0.4218, 0.3664, 0.339], ["O", 0.5473, 0.6384, 0.793], ["Ga", 0.8107, 0.0526, 0.6878], ["Ti", 0.5182, 0.1109, 0.3536], ["O", 0.2239, 0.6268, 0.5395], ["O", 0.1855, 0.5618, 0.4247], ["H", 0.8254, 0.0044, 0.2258], ["H", 0.6553, 0.6269, 0.2317], ["H", 0.8459, 0.6369, 0.2992], ["H", 0.0857, 0.2663, 0.2529], ["H", 0.4052, 0.9988, 0.8487], ["H", 0.8841, 0.9772, 0.8238], ["H", 0.4531, 0.9064, 0.9204], ["H", 0.4972, 0.0638, 0.932]]}, "structure_after_r2scan": {"lattice_angstrom": [[10.97, 0.0, 0.0], [-5.485, 9.5, 0.0], [0.0, 0.0, 24.503]], "sites_fractional": [["W", 0.1873, 0.6767, 0.0757], ["S", 0.8542, 0.3432, 0.0121], ["S", 0.8552, 0.3432, 0.1405], ["W", 0.3541, 0.01, 0.0764], ["S", 0.0198, 0.6758, 0.0119], ["S", 0.0212, 0.6768, 0.1401], ["W", 0.1873, 0.1764, 0.076], ["S", 0.8538, 0.8425, 0.0117], ["S", 0.8545, 0.8428, 0.1397], ["W", 0.3543, 0.51, 0.0761], ["S", 0.0212, 0.1768, 0.0117], ["S", 0.0207, 0.1763, 0.1395], ["W", 0.5209, 0.8423, 0.0761], ["S", 0.1878, 0.5098, 0.0118], ["S", 0.1881, 0.5118, 0.1396], ["W", 0.5205, 0.3437, 0.0767], ["S", 0.1878, 0.0098, 0.012], ["S", 0.1871, 0.0096, 0.1402], ["W", 0.6871, 0.6763, 0.0761], ["S", 0.3545, 0.3434, 0.0122], ["S", 0.353, 0.3429, 0.1405], ["W", 0.8548, 0.0096, 0.0757], ["S", 0.5205, 0.6756, 0.0122], ["S", 0.5203, 0.6762, 0.1402], ["W", 0.6884, 0.177, 0.0765], ["S", 0.3544, 0.8432, 0.0124], ["S", 0.354, 0.8428, 0.1401], ["W", 0.8542, 0.5095, 0.0764], ["S", 0.5215, 0.178, 0.013], ["S", 0.521, 0.1766, 0.1405], ["W", 0.0208, 0.843, 0.0758], ["S", 0.6872, 0.5095, 0.0124], ["S", 0.6876, 0.5103, 0.1406], ["W", 0.0211, 0.3433, 0.0761], ["S", 0.6878, 0.0097, 0.0121], ["S", 0.6879, 0.0093, 0.14], ["Ga", 0.5999, 0.5541, 0.6279], ["Ti", 0.8521, 0.2246, 0.4132], ["O", 0.7837, 0.8938, 0.8307], ["Ti", 0.5125, 0.7801, 0.6342], ["O", 0.5013, 0.0125, 0.9028], ["O", 0.4787, 0.241, 0.3228], ["Ga", 0.508, 0.4418, 0.765], ["Ga", 0.9291, 0.6797, 0.5983], ["O", 0.6723, 0.0841, 0.3721], ["O", 0.3869, 0.4526, 0.279], ["Ti", 0.0225, 0.9068, 0.7139], ["O", 0.957, 0.0403, 0.7233], ["Ga", 0.1324, 0.2201, 0.7467], ["O", 0.9283, 0.5325, 0.5531], ["O", 0.9456, 0.1298, 0.4193], ["O", 0.3506, 0.1172, 0.6073], ["Ti", 0.7166, 0.0627, 0.5516], ["O", 0.3966, 0.5368, 0.3741], ["O", 0.4806, 0.7625, 0.5568], ["O", 0.923, 0.3333, 0.3547], ["O", 0.4116, 0.9657, 0.3085], ["O", 0.3947, 0.688, 0.2709], ["Ti", 0.3543, 0.8182, 0.5381], ["O", 0.7514, 0.1586, 0.7341], ["O", 0.1739, 0.8054, 0.3691], ["O", 0.9092, 0.4277, 0.8107], ["O", 0.6709, 0.8772, 0.7185], ["O", 0.5042, 0.4947, 0.6918], ["Ti", 0.7487, 0.76, 0.4804], ["O", 0.6363, 0.3298, 0.5258], ["O", 0.7867, 0.9454, 0.5291], ["O", 0.3606, 0.8092, 0.4633], ["O", 0.7957, 0.432, 0.7133], ["O", 0.0689, 0.7108, 0.4653], ["O", 0.3458, 0.9991, 0.8155], ["O", 0.4714, 0.4716, 0.572], ["Ga", 0.3098, 0.776, 0.32], ["O", 0.9666, 0.858, 0.6425], ["O", 0.3429, 0.8579, 0.6155], ["O", 0.3959, 0.7669, 0.6996], ["Ti", 0.3628, 0.6295, 0.4293], ["O", 0.0371, 0.2944, 0.7846], ["O", 0.9004, 0.5838, 0.3796], ["O", 0.3862, 0.2306, 0.4948], ["O", 0.6284, 0.2443, 0.6348], ["Ti", 0.3365, 0.0651, 0.7521], ["O", 0.0946, 0.3538, 0.2394], ["O", 0.8587, 0.789, 0.4253], ["Ti", 0.9951, 0.7978, 0.3744], ["Ga", 0.0835, 0.0988, 0.392], ["O", 0.5409, 0.7783, 0.8992], ["Ti", 0.0443, 0.5492, 0.494], ["Ti", 0.7558, 0.3709, 0.5807], ["O", 0.3573, 0.5815, 0.6311], ["O", 0.4431, 0.7737, 0.3693], ["O", 0.8927, 0.0173, 0.2487], ["O", 0.6467, 0.3024, 0.4165], ["O", 0.9993, 0.9551, 0.3405], ["Ga", 0.0831, 0.2183, 0.6084], ["Ga", 0.629, 0.9061, 0.3922], ["O", 0.7713, 0.134, 0.8613], ["Ga", 0.9028, 0.9277, 0.5825], ["O", 0.8227, 0.2451, 0.5694], ["Ti", 0.263, 0.0943, 0.5433], ["Ga", 0.8504, 0.2352, 0.802], ["Ga", 0.4431, 0.69, 0.8375], ["O", 0.2501, 0.9308, 0.5213], ["O", 0.6543, 0.7433, 0.6269], ["Ti", 0.5681, 0.1804, 0.4735], ["Ti", 0.2301, 0.8827, 0.4419], ["O", 0.1559, 0.5933, 0.3104], ["O", 0.5117, 0.8784, 0.8096], ["Ti", 0.47, 0.0473, 0.6216], ["O", 0.1295, 0.9735, 0.4295], ["O", 0.4809, 0.0441, 0.7054], ["O", 0.6866, 0.8275, 0.3384], ["O", 0.6095, 0.7879, 0.4493], ["Ga", 0.6431, 0.251, 0.7103], ["O", 0.6597, 0.698, 0.2581], ["Ti", 0.1867, 0.7118, 0.6944], ["Ga", 0.2397, 0.4999, 0.2712], ["O", 0.8744, 0.7546, 0.75], ["Ga", 0.8361, 0.8635, 0.2904], ["Ga", 0.6499, 0.9488, 0.8665], ["O", 0.1616, 0.3631, 0.5617], ["O", 0.1831, 0.5275, 0.7154], ["O", 0.3826, 0.5175, 0.484], ["O", 0.3121, 0.3811, 0.7644], ["O", 0.1767, 0.079, 0.7578], ["O", 0.0625, 0.6679, 0.6432], ["O", 0.4904, 0.2548, 0.7477], ["O", 0.1942, 0.8934, 0.7114], ["Ga", 0.3162, 0.4692, 0.6946], ["Ga", 0.4942, 0.4255, 0.5025], ["O", 0.6849, 0.5001, 0.7967], ["Ti", 0.1108, 0.5032, 0.7852], ["O", 0.9061, 0.7358, 0.3002], ["O", 0.7507, 0.5303, 0.6178], ["O", 0.8698, 0.7657, 0.5444], ["Ga", 0.032, 0.5195, 0.3688], ["Ga", 0.527, 0.9173, 0.739], ["O", 0.094, 0.0801, 0.5645], ["O", 0.6277, 0.9879, 0.6272], ["O", 0.66, 0.5549, 0.4681], ["Ga", 0.713, 0.4947, 0.4025], ["O", 0.6981, 0.1193, 0.4758], ["O", 0.2525, 0.5864, 0.8315], ["Ti", 0.3191, 0.526, 0.558], ["O", 0.8949, 0.0825, 0.621], ["O", 0.9255, 0.3853, 0.4606], ["O", 0.5201, 0.0383, 0.5457], ["O", 0.4212, 0.0519, 0.4222], ["O", 0.175, 0.2835, 0.6728], ["Ga", 0.7174, 0.7741, 0.7704], ["Ti", 0.5183, 0.6599, 0.3165], ["O", 0.2467, 0.2492, 0.3712], ["O", 0.6006, 0.5124, 0.3521], ["O", 0.0707, 0.6479, 0.7586], ["Ti", 0.8525, 0.5422, 0.7697], ["Ti", 0.411, 0.3636, 0.3379], ["O", 0.5418, 0.6326, 0.7907], ["Ga", 0.8062, 0.0482, 0.6887], ["Ti", 0.5083, 0.1089, 0.3528], ["O", 0.2145, 0.6207, 0.5374], ["O", 0.1732, 0.5567, 0.4232], ["H", 0.8154, 0.0149, 0.2291], ["H", 0.6496, 0.6274, 0.2323], ["H", 0.8404, 0.6363, 0.2965], ["H", 0.0598, 0.2629, 0.257], ["H", 0.4067, 0.0054, 0.8461], ["H", 0.8778, 0.9723, 0.8264], ["H", 0.4441, 0.9356, 0.928], ["H", 0.5413, 0.0988, 0.9241]]}, "definitions": "The barrier for holes is the channel's valence edge less the insulator's, and that for electrons is the insulator's conduction edge less the channel's. By our own rule, the glass's valence edge passes over one filled level for every 20 anions, which in oxides usually puts it 0.2 to 0.7 eV under the highest, and with nitrogen can put it further. Its conduction edge passes over up to as many empty levels that are spread over fewer than ten atoms.", "run_times": ["r²SCAN and HSE06 on the channel in our DFT code, 2 runs (3 to 12 atoms): 22 to 28 s each on 16 vCPUs (AMD EPYC, Intel Xeon).", "melt, quench and vibrations of the glass with PET-MAD, 6 runs (110 atoms): 2,395 to 4,242 s each on 4 vCPUs (AMD EPYC).", "r²SCAN relaxation of the glass in our DFT code, 6 runs (110 atoms): 220 to 949 s each on 16 vCPUs (AMD EPYC, Intel Xeon).", "levels of the glass in our DFT code, once with HSE06 and twice with dielectric-dependent PBE0, 6 runs (110 atoms): 337 to 811 s each on 16 vCPUs (AMD EPYC, Intel Xeon).", "melt and quench of the film with PET-MAD, 16 runs (133 atoms): 2,153 to 2,574 s each on 4 vCPUs (AMD EPYC).", "relaxation of the sheet on the film with PET-MAD and D3, 16 runs (169 atoms): 456 to 1,053 s each on 4 vCPUs (AMD EPYC).", "r²SCAN+rVV10 relaxation of the stack in our DFT code, 16 runs (169 atoms): 63 to 134 s each on 16 vCPUs (AMD EPYC, Intel Xeon)."]}